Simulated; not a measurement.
{"formula": "HoZn2", "space_group": "Imma", "property": "relaxed structure and formation energy", "method": {"name": "r²SCAN", "program": "our DFT code", "known_error": "On compounds of trivalent lanthanides with 4f in the core in our tests, it missed measured volumes by 1.5% and five formation enthalpies by 0.1 eV per atom on average. Its competing phases and elements may have used one too. Put on one zero, their energies agreed within 0.13 meV per atom in nine of ten, but about one magnetic run in fifty ended in another state."}, "notes": ["A learned potential took the relaxation's first steps, and DFT finished it. No distortion of lower symmetry was looked for, except any that an order of spins or orbitals brings, so the crystal may be unstable against one.", "The hull is built from a list of measured and predicted phases of these elements, in the same method. Most of those were relaxed by a learned potential and then loosely by DFT, which in a few left the potential's cell as it was.", "The states at the Fermi level are averaged over about 0.1 eV.", "Ho is calculated as trivalent, with its 4f electrons held in the core, so their moment and levels are left out. Its PAW file is pslibrary's, regenerated with an added f projector that was set by agreement with VASP."], "values": {"formation_energy_eV_per_atom": -0.449, "energy_above_hull_meV_per_atom": 0, "band_gap_eV": 0.0, "states_at_fermi_level_per_eV_per_atom": 0.51, "unenhanced_sommerfeld_coefficient_mJ_per_K2_per_mol_of_atoms": 1.2, "density_g_per_cm3": 8.49, "volume_Å3_per_atom": 19.27, "magnetic_order_without_4f_moments": "none", "dimensions_of_bonding": 3, "is_polar": false, "nearest_neighbours_Å": {"Zn–Zn": 2.54, "Ho–Zn": 3.01}, "neighbours": {"Ho": "12 Zn at 3.01 to 3.18 Å and 2 Ho at 3.53 Å", "Zn": "4 Zn (2 at 2.54, 1 at 2.56 and 1 at 2.91 Å) and 6 Ho at 3.01 to 3.18 Å"}, "lowest_mixture_of_other_formulas": [{"formula": "HoZn3", "space_group": "Pnma", "share_of_atoms": 0.667, "formation_energy_eV_per_atom": -0.406, "structure_is_from": "the Materials Project"}, {"formula": "HoZn", "space_group": "Pm-3m", "share_of_atoms": 0.333, "formation_energy_eV_per_atom": -0.389, "structure_is_from": "the Materials Project"}], "energy_above_that_mixture_meV_per_atom": -49}, "measured": ["Measured at an unlisted temperature: a = 4.456 Å, b = 7.039 Å and c = 7.641 Å (Michel and Ryba, Acta Crystallographica 21, 818, 1966; COD 2310226). The relaxed volume is 3.5% smaller. In the measured cell, the relaxed fractional coordinates put every atom within 0.01 Å of its measured place.", "The measured magnetic order is antiferromagnetic, in a sinusoidally modulated pattern, at 4.2 K, by neutron diffraction, on a powder (Debray and Sougi, The Journal of Chemical Physics, 1972). The calculation holds the 4f electrons of Ho in the core, and so leaves out their moments.", "The measured ordered moment of its Ho atoms is 9.4 μB, the amplitude of a sinusoidal modulation, at 4.2 K, by neutron diffraction, on a powder (Debray and Sougi, The Journal of Chemical Physics, 1972). The calculation holds the 4f electrons of Ho in the core, and so leaves out their moments.", "The measured Néel temperature is 13.5 K, by neutron diffraction, on a powder (Debray and Sougi, The Journal of Chemical Physics, 1972). The calculation holds the 4f electrons of Ho in the core, and so leaves out their moments.", "A real order can be non-collinear, or repeat over a longer distance than any of the few arrangements that are calculated.", "An ordered moment that is measured by neutrons includes the orbital part, and in an antiferromagnet is lowered by zero-point fluctuations of the spins, while a calculated one is the spin within a sphere.", "Measured: volume 19.97 Å³/atom (diffraction).", "Measured: volume 19.98 Å³/atom (diffraction)."], "structure": {"cell": {"a": 4.405, "b": 7.006, "c": 7.492}, "sites": [["Ho", "4e", 0, 0.25, 0.0281], ["Zn", "8h", 0, 0.0424, 0.666]], "relaxed_in": "r²SCAN", "before_relaxation": {"source": "a measured one from the Crystallography Open Database", "space_group": "Imma", "cell": {"a": 4.456, "b": 7.039, "c": 7.641}, "sites": [["Ho", "4e", 0, 0.25, 0.0281], ["Zn", "8h", 0, 0.041, 0.6663]]}}, "notes_on_the_results": {"notes": ["The formation energy is relative to hcp Ho (with weak ferromagnetic 5d moments in r²SCAN; another order or stacking of that metal may lie slightly lower) and hcp Zn.", "Only estimates put some other structures of this formula higher, so one may still be lower. They rest partly on a stored DFT result in VASP's r²SCAN, shifted by a fit to the scale of our DFT code's r²SCAN, and partly on structures that a learned potential relaxed, and DFT didn't. The nearest are in space groups P6/mmm, P6_3/mmc and Fd-3m, and are estimated to lie about 10, 75 and 80 meV per atom higher.", "The relaxed crystal is itself among the listed phases, one from the Materials Project, and the Materials Project or the COD lists a sample in its space group.", "Formation energies here have false steps from one lanthanide to the next. The energy above the hull mostly cancels these steps. These calculations overstate the lanthanides' contraction. In our r²SCAN tests against measured cells, insulators' volumes were typically 2% too large with Pr or Nd and 1 to 2% too small with Dy to Tm, against 0.5% too large with Y, La or Lu.", "No lower state came from starting with parallel or opposed spins.", "In r²SCAN the crystal came out without moments, but a metal with much Ho can have a lower state with weak 5d moments, as the element has. Its formation energy, and any height above the hull, would then be slightly too high."]}, "run_times": {"relaxation_and_ground_state": ["Our DFT code, r²SCAN single point, 10 runs: from 6 s (6 atoms, 288 k-points, spin-polarised, light settings) to 16 s (12 atoms, 144 k-points, spin-polarised, light settings) on 4 vCPUs (AMD EPYC), summing to 99 s.", "Our DFT code, r²SCAN single point, 2 runs (12 atoms, 160 k-points, spin-polarised, light settings): 7 to 14 s each on 16 vCPUs (AMD EPYC).", "Our DFT code, r²SCAN relaxation (6 atoms, 360 k-points, 6 steps): 14 s on 4 vCPUs (AMD EPYC).", "Our DFT code, r²SCAN relaxation (6 atoms, 768 k-points, 4 steps): 8 s on 16 vCPUs (AMD EPYC).", "Our DFT code, r²SCAN single point with band energies (6 atoms, 384 k-points, bands at 317 k-points): 10 s on 16 vCPUs (AMD EPYC).", "Together these used 18 vCPU-minutes."]}}